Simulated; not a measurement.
{"formula": "Bi2Se3", "space_group": "C2/m", "property": "Seebeck coefficient against doping and temperature", "of": {"carriers": "holes"}, "method": {"name": "Boltzmann equation at a constant relaxation time, on HSE06's bands with spin–orbit coupling, as our own script fitted them to its levels and r²SCAN's", "program": "The DFT code and BoltzTraP2 26.3.1", "known_error": "In our tests on 16 doped crystals with gaps under 1 eV in r²SCAN, it missed 66 measured coefficients by 20 μV/K in the median, and nine in ten by under 70. Our checks add no k-points between the lines that a note describes, so a value can occasionally be off by several times what they show, above all where many bands cross near an edge, as in a supercell."}, "notes": ["The undoped values hang on the gap, and the coefficient above all on the assumption that electrons and holes have the same relaxation time. At 300 K they hold only for a perfect crystal, since a real one's defects can outnumber so few carriers.", "Each mass is that of one parabolic band with as many holes and the same conductivity or Seebeck coefficient. Those are of the holes alone, and count the undoped crystal's own among them.", "The values without an axis are for grains of all orientations side by side. In so low a symmetry the axes are the conductivity's principal ones, which are found anew at each doping and temperature.", "While one sign of carrier conducts, the coefficient depends on how the relaxation time changes with energy, and not on its length. The second set of values has scattering in proportion to the density of states, which in doped crystals missed measurements by more, nearly always falling short, and sometimes had the wrong sign.", "The highest power factor is sought among the dopings of 10¹⁷ to 10²¹ per cm³ that give the coefficient the carriers' own sign, and leave the Fermi level within 0.5 eV of the gap.", "Doping only moves the Fermi level in the static crystal's bands, which is crude at 10²¹ per cm³. Phonon drag and polarons are left out, and whether the crystal can be so doped or so heated isn't calculated.", "The remaining notes are on the crystal's structure and ground state.", "The ground state's two gaps alone don't show whether spin–orbit coupling has inverted the bands.", "Without spin–orbit coupling, the gap in r²SCAN+rVV10 of a compound of Pb, Bi or Po can be far wider than the real one, as it is in PbTe and Bi₂Te₃.", "With spin–orbit coupling a gap in r²SCAN+rVV10 is usually too narrow, unless the bands are inverted, so it needn't be nearer the real one than the gap without."], "caution": "Some of these results are doubtful; see the notes after them.", "structure": {"cell": {"a": 14.923, "b": 4.044, "c": 9.557, "beta": 93.8}, "sites": [["Bi", "4i", 0.0217, 0, 0.2916], ["Bi", "4i", 0.2331, 0, 0.6989], ["Se", "4i", 0.1705, 0, 0.1391], ["Se", "4i", 0.3597, 0, 0.5049], ["Se", "4i", 0.4323, 0, 0.1439]], "relaxed_in": "r²SCAN+rVV10", "starting_structure": "a calculated one from the Materials Cloud three-dimensional crystals database, as copied in the data set Massive Atomic Diversity"}, "values": {"net_doping_per_cm3": [1e+18, 1e+19, 1e+20, 1e+21], "seebeck_coefficient_microvolt_per_K": {"300 K": [511, 317, 150, 50], "600 K": [513, 426, 239, 91], "900 K": [-95, 346, 294, 125]}, "seebeck_coefficient_with_scattering_by_density_of_states_microvolt_per_K": {"300 K": [434, 242, 95, 17], "600 K": [128, 341, 162, 38], "900 K": [-321, -36, 207, 64]}, "seebeck_coefficient_by_axis_microvolt_per_K": {"best conducting": {"300 K": [505, 311, 136, 72], "600 K": [497, 403, 214, 116], "900 K": [-134, 312, 271, 144]}, "second": {"300 K": [502, 309, 142, 36], "600 K": [559, 414, 228, 75], "900 K": [-202, 441, 306, 116]}, "third": {"300 K": [572, 379, 217, 33], "600 K": [468, 500, 304, 69], "900 K": [191, 282, 307, 102]}}, "conductivity_over_relaxation_time_1e18_per_ohm_m_s": {"300 K": [0.048, 0.46, 4.0, 29], "600 K": [0.042, 0.37, 3.5, 27], "900 K": [0.27, 0.38, 3.1, 25]}, "conductivity_over_relaxation_time_by_axis_1e18_per_ohm_m_s": {"best conducting": {"300 K": [0.069, 0.67, 5.7, 37], "600 K": [0.053, 0.47, 4.3, 35], "900 K": [0.33, 0.44, 3.4, 32]}, "second": {"300 K": [0.059, 0.57, 4.8, 27], "600 K": [0.045, 0.42, 3.9, 25], "900 K": [0.32, 0.38, 3.4, 23]}, "third": {"300 K": [0.015, 0.15, 1.6, 24], "600 K": [0.027, 0.22, 2.4, 21], "900 K": [0.16, 0.33, 2.4, 19]}}, "undoped_seebeck_coefficient_microvolt_per_K": {"300 K": -434, "600 K": -238, "900 K": -168}, "undoped_seebeck_coefficient_with_scattering_by_density_of_states_microvolt_per_K": {"300 K": -870, "600 K": -472, "900 K": -327}, "undoped_seebeck_coefficient_by_axis_microvolt_per_K": {"best conducting": {"300 K": -338, "600 K": -404, "900 K": -255}, "second": {"300 K": -733, "600 K": -233, "900 K": -203}, "third": {"300 K": -33, "600 K": 118, "900 K": 104}}, "undoped_conductivity_over_relaxation_time_1e18_per_ohm_m_s": {"300 K": 3.6e-05, "600 K": 0.026, "900 K": 0.29}, "undoped_conductivity_over_relaxation_time_by_axis_1e18_per_ohm_m_s": {"best conducting": {"300 K": 4.6e-05, "600 K": 0.031, "900 K": 0.36}, "second": {"300 K": 4.3e-05, "600 K": 0.031, "900 K": 0.36}, "third": {"300 K": 2.1e-05, "600 K": 0.014, "900 K": 0.16}}, "undoped_carriers_of_each_sign_per_cm3": {"300 K": 210000000000000.0, "600 K": 1.8e+17, "900 K": 2.4e+18}, "fermi_level_below_the_valence_band_top_eV": {"300 K": [-0.09, -0.03, 0.05, 0.22], "600 K": [-0.24, -0.12, 0.01, 0.2], "900 K": [-0.34, -0.24, -0.06, 0.18]}, "conductivity_mass_in_electron_masses": {"300 K": [0.59, 0.61, 0.7, 0.96], "600 K": [0.75, 0.76, 0.79, 1.0], "900 K": [0.9, 0.9, 0.92, 1.1]}, "seebeck_mass_in_electron_masses": {"300 K": [1.1, 1.2, 1.3, 1.7], "600 K": [1.4, 1.4, 1.4, 1.6], "900 K": [1.5, 1.5, 1.5, 1.6]}, "highest_power_factor_over_relaxation_time_1e10_W_per_m_K2_s": {"300 K": 9.2, "600 K": 26, "900 K": 41}, "doping_at_that_power_factor_per_cm3": {"300 K": 2e+20, "600 K": 4e+20, "900 K": 6e+20}, "seebeck_coefficient_at_that_power_factor_microvolt_per_K": {"300 K": 120, "600 K": 139, "900 K": 158}, "gap_of_these_bands_eV": 0.57}, "ground_state": {"method": "r²SCAN+rVV10", "program": "dft", "energy_above_hull_meV_per_atom": 62, "magnetic_order": "none"}, "notes_on_the_results": {"notes": ["The bands are r²SCAN's, corrected by a fit to HSE06's own levels at 36 k-points. Near the edges the fit misses a point that is left out of it by about 4 meV, on average.", "The bands have a gap of 0.57 eV, against a gap of 0.39 eV in r²SCAN with spin–orbit coupling. HSE06 was made self-consistent on a thin k-mesh, which can widen a narrow gap by about 0.05 eV.", "Within 0.3 eV of their top, the valence bands have maxima at a point near k = (0.48, 0, −0.06) (2 valleys), at a point near k = (0, 0.19, 0.5) (2 valleys, 0.10 eV lower) and at the zone-boundary point k = (1, 0, −0.5) (one valley, 0.28 eV lower). Here k is in the reciprocal axes of the conventional cell. Valleys with a barrier of under 15 meV between them count as one. Where two bands cross, the interpolation can make the crossing look like a valley.", "The sums count the calculated bands' states within 1.2 eV of the band edges, with BoltzTraP2's limit on the Fermi function's argument (fd._FD_XMAX) set to 60. For the second set, our script finds the mean squared velocity at each energy in bins of 0.005 meV, on up to eight randomly shifted k-meshes.", "BoltzTraP2 interpolated the bands from 1,450 k-points that symmetry leaves distinct, and misses further points near the edges by about 1 meV. The crystal's lattice planes lie up to 9.5 Å apart, so each k-point near a band edge was put on a line of 12 across the zone, at right angles to those planes. As a check, the sums were repeated with lines of half as many, and with a Fourier series that is smoother from one line to the next, each time with other random shifts. That changes the given tables of Seebeck coefficients and conductivities by 2% or less, with a coefficient's size taken as at least 86 μV/K and at most 500.", "The undoped crystal's own electrons and holes change the coefficient by 10 μV/K or more up to 10¹⁸ per cm³ at 600 K and up to 10¹⁹ at 900 K, and the second set's often at heavier doping and lower temperature too. Those values, of which some even have their sign reversed, hang on the gap, and on giving electrons and holes the same relaxation time.", "The remaining notes are on the crystal's structure and ground state.", "The crystal lies 62 meV per atom above another structure of this formula, a measured one (COD 9011965) in space group R-3m."]}, "run_times": {"this_property": ["r²SCAN single point, 2 runs (10 atoms): 9 s (40 k-points) and 14 s (144 k-points) on 4 vCPUs (AMD EPYC).", "r²SCAN single point with band energies (10 atoms, 96 k-points, bands at 140 k-points): 14 s on 16 vCPUs (AMD EPYC).", "r²SCAN single point with band energies, 4 runs (10 atoms, 96 k-points): from 16 s (bands at 10 k-points) to 21 s (bands at 39 k-points) on 4 vCPUs (AMD EPYC), summing to 72 s.", "r²SCAN+SOC single point with band energies, 20 runs (10 atoms, 81 k-points): from 18 s (bands at 6 k-points) to 87 s (bands at 97 k-points) on 16 vCPUs, summing to 15 min.", "Gaussian-process model of a hybrid's correction to the bands, 3 runs: 2 s each on 4 vCPUs (Intel Xeon), summing to 6 s.", "HSE06+SOC single point with band energies, 3 runs (10 atoms, 15 k-points, light settings): from 2.1 min (bands at 9 k-points) to 3.7 min (bands at 12 k-points) on 16 vCPUs (AMD EPYC), summing to 8.2 min.", "BoltzTraP2, band interpolation and Boltzmann transport, 3 runs (10 atoms, 8 bands): from 32 s to 71 s (both of those: 1,450 irreducible k-points) on 4 vCPUs (AMD EPYC), summing to 2.8 min.", "BoltzTraP2, band interpolation and search for valleys (10 atoms, 8 bands, 485 irreducible k-points): 18 s on 4 vCPUs (AMD EPYC).", "Together these used 6.6 vCPU-hours."]}}